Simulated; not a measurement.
{"formula": "YNi2AsN", "space_group": "Cmcm", "property": "electric field gradients and quadrupole couplings", "method": {"name": "r²SCAN", "program": "our DFT code", "known_error": "In our tests on 74 crystals, 83 quadrupole couplings of various elements lay typically 10% from the measured ones, and within 25% four times in five, though small ones can be far off."}, "notes": ["The gradients are for atoms at rest. Vzz is the tensor's principal value of largest size. A coupling is the size of eQVzz/h, for the isotope's tabulated quadrupole moment Q (Stone, IAEA, INDC(NDS)-0833, 2021).", "The gradient at Ni is less sure than the known error says. In our repeats of gradients over 0.3 × 10²¹ V/m² that passed our other checks, our DFT code's and VASP's sizes differed by over a quarter at 17 of 48 sites of Ni and 12 of 44 of Ir, against 4% of all others."], "caution": "Some of these results are doubtful; see the notes after them.", "values": {"sites": {"Y": {"Vzz_1e21_V_per_m2": 13.2, "asymmetry": 0.11}, "Ni": {"Vzz_1e21_V_per_m2": -4.61, "asymmetry": 0.7, "isotope": "61Ni", "quadrupole_coupling_size_MHz": 18.0, "highest_NQR_line_MHz": 9.73}, "As": {"Vzz_1e21_V_per_m2": -2.08, "asymmetry": 0.99, "isotope": "75As", "quadrupole_coupling_size_MHz": 15.6, "highest_NQR_line_MHz": 9.0}, "N": {"Vzz_1e21_V_per_m2": 4.09, "asymmetry": 0.47, "isotope": "14N", "quadrupole_coupling_size_MHz": 2.02, "highest_NQR_line_MHz": 1.76}}}, "structure": {"cell": {"a": 3.455, "b": 11.532, "c": 6.75}, "sites": [["Y", "4c", 0, 0.4724, 0.25], ["Ni", "8f", 0, 0.1649, 0.0489], ["As", "4c", 0, 0.7379, 0.25], ["N", "4a", 0, 0, 0]], "relaxed_in": "r²SCAN", "starting_structure": "a calculated one from the Alexandria database"}, "ground_state": {"method": "r²SCAN", "program": "our DFT code", "energy_above_hull_meV_per_atom": 50, "magnetic_order": "none"}, "notes_on_the_results": {"notes": ["By Löwdin's projections, As's p orbital along the axis of Vzz holds 1.31 electrons, and the two across it 1.28 each on average. These counts move charge from anions to cations, so they compare only between sites with like neighbours, and to about 0.03 electron. In our tests an imbalance of under 0.2 electron followed the gradient poorly.", "At Y, Ni and N, a coarser mesh of k-points may change the gradient by up to a quarter, or by 0.04 × 10²¹ V/m² where it is small.", "Where the asymmetry is near 1, Vzz's sign and axis say little."]}, "run_times": {"this_property": ["Our DFT code, r²SCAN single point with electric field gradients, 2 runs (10 atoms): 18 s (1,344 k-points) and 34 s (2,916 k-points) on 16 vCPUs (AMD EPYC).", "Our DFT code, r²SCAN single point (10 atoms, 750 k-points): 61 s on 4 vCPUs (AMD EPYC).", "Together these used 18 vCPU-minutes."]}}